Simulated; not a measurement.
{"formula": "LaTiO3", "space_group": "Pnma", "property": "band gap and magnetic moments under pressure", "method": {"name": "r²SCAN+U (U = 1.4 eV on Ti), from cells of slightly less and more volume with the shape and atoms relaxed, at 0 K", "program": "dft", "known_error": "In our tests of r²SCAN on nine mostly stiff crystals without moments, the gap's dE/d ln V was on average 1.0 eV from the measured one and its dE/dP 7 meV per GPa, though a soft crystal's error per GPa can be many times that, and those tests say nothing of a magnet's slopes."}, "notes": ["The remaining notes are on the crystal's structure and ground state.", "r²SCAN+U can choose the wrong magnetic order, or give one to a crystal that really has none.", "A U can give moments to a compound with one d electron that really has none, as it does the metal SrVO₃, and VO₂, whose ions really pair."], "caution": "The crystal's structure or ground state is in some doubt; see the notes after the results.", "structure": {"cell": {"a": 5.639, "b": 7.962, "c": 5.62}, "sites": [["La", "4c", 0.052, 0.25, 0.492], ["Ti", "4a", 0, 0, 0], ["O", "4c", 0.4903, 0.25, 0.5851], ["O", "8d", 0.2001, 0.5425, 0.7094]], "relaxed_in": "r²SCAN+U (U = 1.4 eV on Ti)", "starting_structure": "a measured one from the Crystallography Open Database"}, "values": {"gap_slope_with_pressure_meV_per_GPa": -23.9, "gap_slope_with_log_volume_eV": 3.94, "least_direct_gap_slope_with_log_volume_eV": 3.17, "log_moment_slope_with_log_volume": 0.43, "hydrostatic_bulk_modulus_GPa": 165}, "ground_state": {"method": "r²SCAN+U", "program": "dft", "energy_above_hull_meV_per_atom": 0, "band_gap_eV": 1.05, "magnetic_order": "antiferromagnetic"}, "notes_on_the_results": {"notes": ["With 2% less and more volume (steps of 0.02 in ln V), and the shape and atoms relaxed, in the same magnetic order, the pressure changes by +3.45 and −3.15 GPa, which is a bulk modulus of 165 GPa. Each 1% of volume changes a by 0.53%, b by 0.29% and c by 0.18%.", "The r²SCAN+U gap changes by −79 meV when squeezed and by +79 meV when stretched, so dE/d ln V is 3.94 eV and dE/dP is −23.9 meV per GPa.", "The least direct gap changes by −63 meV when squeezed and by +64 meV when stretched, so its dE/d ln V is 3.17 eV and its dE/dP is −19.2 meV per GPa.", "The integral of the spin density's size, which is 0.20 μB per atom, changes by −0.91% when squeezed and by +0.82% when stretched, so d ln m/d ln V is 0.43.", "The remaining notes are on the crystal's structure and ground state.", "The lowest calculated mixture of competing phases rests on the fitted energy of Ti, with which that metal's compounds are usually off by 0.1 eV for each of its atoms, and seldom by over 0.3. Alloys and other metal-rich compounds of Ti are left out in r²SCAN+U, and one of them might lower the mixture."]}, "run_times": {"this_property": ["r²SCAN+U relaxation in a fixed cell, 8 runs (20 atoms, 150 k-points, spin-polarised): from 69 s (4 steps) to 2.9 min (6 steps) on 16 vCPUs (AMD EPYC), summing to 15 min.", "r²SCAN+U single point with band energies, 3 runs (20 atoms, 150 k-points, spin-polarised): from 26 s to 27 s (both of those: bands at 61 k-points) on 16 vCPUs (AMD EPYC), summing to 80 s.", "Together these used 4.5 vCPU-hours."]}}